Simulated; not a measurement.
{"formula": "VO2F", "space_group": "Cc", "property": "Raman spectrum", "method": {"name": "harmonic modes at Γ, from force constants, Born charges and Raman tensors by perturbation theory in r²SCAN, with Placzek's formula for a powder's areas at 532 nm and 300 K, off resonance", "program": "The DFT code, with our own scripts for the modes, their symmetries and their areas", "known_error": "In our tests on 40 insulators, half of 110 measured Raman lines were met within 1.4%, and nine in ten within 7%; the line of largest area was the one that is measured strongest in 8 of 10 crystals (whose spectra we took from memory), and no efficiency was set against a measured one."}, "notes": ["Strongest means of largest area. Widths aren't calculated, and a narrow line may stand taller.", "Only a few kinds of bond are examined in naming a mode's motion, so it may also stretch others.", "Polar modes are given at their transverse frequencies, with only the Raman area that is scattered within about 15 cm⁻¹ of those. Their longitudinal and oblique waves scatter at other frequencies, and are left out of the lines, the total and the shares.", "Stability away from Γ wasn't calculated.", "The remaining notes are on the crystal's structure and ground state.", "The gap in r²SCAN is typically 20 to 30% too narrow, by our tests."], "caution": "Some of these results are doubtful; see the notes after them.", "values": {"lines_allowed_by_symmetry": 21, "strongest_line_cm-1": 187, "strongest_line_percent_of_area": 29, "strongest_line_efficiency_1e-9_per_cm_per_sr": 5800, "total_efficiency_1e-9_per_cm_per_sr": 20000, "lines": [{"frequency_cm-1": 81, "symmetry": "A′", "area_percent_of_strongest": 8, "kinetic_energy_and_motion": "F 49%, O 47%"}, {"frequency_cm-1": 98, "symmetry": "A″", "area_percent_of_strongest": 2, "kinetic_energy_and_motion": "O 85%"}, {"frequency_cm-1": 166, "symmetry": "A′", "area_percent_of_strongest": 45, "kinetic_energy_and_motion": "F 45%, O 41%"}, {"frequency_cm-1": 187, "symmetry": "A″", "area_percent_of_strongest": 26, "kinetic_energy_and_motion": "V 50%, O 39%"}, {"frequency_cm-1": 187, "symmetry": "A′", "area_percent_of_strongest": 100, "kinetic_energy_and_motion": "O 56%, V 24%, F 20%"}, {"frequency_cm-1": 253, "symmetry": "A″", "area_percent_of_strongest": "<1", "kinetic_energy_and_motion": "F 59%, O 22%, V 19%"}, {"frequency_cm-1": 271, "symmetry": "A′", "area_percent_of_strongest": 24, "kinetic_energy_and_motion": "O 77%, V 16%"}, {"frequency_cm-1": 273, "symmetry": "A″", "area_percent_of_strongest": 8, "kinetic_energy_and_motion": "F 70%, O 27%"}, {"frequency_cm-1": 293, "symmetry": "A″", "area_percent_of_strongest": 10, "kinetic_energy_and_motion": "O 51%, V 44%"}, {"frequency_cm-1": 371, "symmetry": "A′", "area_percent_of_strongest": 23, "kinetic_energy_and_motion": "F 55%, O 35%"}, {"frequency_cm-1": 374, "symmetry": "A′", "area_percent_of_strongest": 12, "kinetic_energy_and_motion": "O 43%, V 38%, F 19%"}, {"frequency_cm-1": 387, "symmetry": "A″", "area_percent_of_strongest": 3, "kinetic_energy_and_motion": "O 65%, F 24%"}, {"frequency_cm-1": 406, "symmetry": "A″", "area_percent_of_strongest": 3, "kinetic_energy_and_motion": "O 67%, F 26%"}, {"frequency_cm-1": 407, "symmetry": "A′", "area_percent_of_strongest": 6, "kinetic_energy_and_motion": "O 59%, F 38%"}, {"frequency_cm-1": 454, "symmetry": "A′", "area_percent_of_strongest": 2, "kinetic_energy_and_motion": "V 39%, O 34%, F 27%"}, {"frequency_cm-1": 456, "symmetry": "A″", "area_percent_of_strongest": 3, "kinetic_energy_and_motion": "F 67%, O 21%"}, {"frequency_cm-1": 518, "symmetry": "A″", "area_percent_of_strongest": "<1", "kinetic_energy_and_motion": "V 67%, O 32%"}, {"frequency_cm-1": 611, "symmetry": "A′", "area_percent_of_strongest": 52, "kinetic_energy_and_motion": "O 67%, V 31%; stretches V–O"}, {"frequency_cm-1": 876, "symmetry": "A″", "area_percent_of_strongest": 4, "kinetic_energy_and_motion": "O 77%, V 20%; stretches V–O"}, {"frequency_cm-1": 934, "symmetry": "A′", "area_percent_of_strongest": 14, "kinetic_energy_and_motion": "O 79%, V 21%; stretches V–O"}, {"frequency_cm-1": 1047, "symmetry": "A″", "area_percent_of_strongest": 2, "kinetic_energy_and_motion": "O 83%, V 16%; stretches V–O"}], "optical_modes_by_where_symmetry_allows_them": {"Raman and infrared": "10A′ + 11A″"}, "mean_electronic_permittivity": 4.88}, "structure": {"cell": {"a": 8.98, "b": 4.993, "c": 5.162, "beta": 122.59}, "sites": [["V", "4a", 0, 0.2336, 0], ["O", "4a", -0.0011, 0.0371, 0.7016], ["O", "4a", 0.2006, 0.3321, 0.1955], ["F", "4a", 0.4137, 0.0355, 0.6915]], "relaxed_in": "r²SCAN", "starting_structure": "a calculated one from the Materials Project"}, "ground_state": {"method": "r²SCAN", "program": "dft", "energy_above_hull_meV_per_atom": 4, "magnetic_order": "none"}, "notes_on_the_results": {"notes": ["A spectrum might not resolve the strongest and the line at 186.7 cm⁻¹. As one line, they would have an efficiency of 7260 × 10⁻⁹ per cm and steradian, but only vibrations that symmetry makes equal count as one line here.", "In the vibration at 187 cm⁻¹, with the largest move of an atom taken as 0.1 Å, the first-order changes of length include −0.03 to +0.06 Å for V–O (1.60 to 1.82 Å long, and changing most at 1.82) and −0.06 to +0.08 Å for V–F (1.93 to 2.02 Å long, and changing most at 2.02).", "For the three strongest lines, the sites with at least 15% of the kinetic energy are: O1 (50%), V (24%) and F (20%) in the A′ line at 187 cm⁻¹; O1 (64%) and V (31%) in the A′ line at 611 cm⁻¹; F (45%) and O2 (28%) in the A′ line at 166 cm⁻¹. An element's sites are numbered in the structure's order.", "With a least direct gap of only 1.84 eV in r²SCAN, the Raman strengths are rough, and in our test a gap of 1.2 eV gave ZnO the wrong strongest line. They grow fast as a gap narrows, so any error in the gap shows in them, and a laser of 2.33 eV that is near the real gap, or above it, gives other strengths, by resonance."]}, "run_times": {"this_property": ["r²SCAN DFPT Γ-point phonons, permittivity and Born charges with their ground state (8 atoms, 144 k-points, further k-points of its own for the field's response): 34 s on 16 vCPUs (AMD EPYC).", "r²SCAN DFPT Raman tensors and χ⁽²⁾ with their ground state (8 atoms, 5×5×5 k-mesh, 6×6×6 k-mesh for the density and further k-points of its own for the field's response): 1.7 min on 16 vCPUs (AMD EPYC).", "Together these used 36 vCPU-minutes."]}}